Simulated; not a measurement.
{"formula": "CoGaAsO", "space_group": "P4/nmm", "property": "relaxed structure and formation energy", "method": {"name": "r²SCAN", "program": "dft", "known_error": "On layered and molecular crystals in our tests, it missed measured formation enthalpies by 0.09 eV per atom on average, and without dispersion forces made volumes 4% too large. Its competing phases and elements may have used any of our builds. Put on one zero, their energies agreed within 0.13 meV per atom in nine of ten, but about one magnetic run in fifty ended in another state."}, "notes": ["The hull is built from a list of measured and predicted phases of these elements, in the same method. Most of those were relaxed by a learned potential and then loosely by DFT, which in a few left the potential's cell as it was.", "In our tests the cohesive energies of 22 transition metals missed by 0.4 eV per atom on average, and a compound carries its elements' errors in proportion.", "The states at the Fermi level are averaged over about 0.1 eV.", "Our list of phases has no other structure of this formula, so none was compared."], "caution": "Some of these results are doubtful; see the notes after them.", "values": {"formation_energy_eV_per_atom": -0.579, "energy_above_hull_meV_per_atom": 436, "cohesive_energy_eV_per_atom": 3.9, "band_gap_eV": 0.0, "states_at_fermi_level_per_eV_per_atom": 0.32, "unenhanced_sommerfeld_coefficient_mJ_per_K2_per_mol_of_atoms": 0.76, "density_g_per_cm3": 5.83, "volume_Å3_per_atom": 15.64, "magnetic_order": "antiferromagnetic", "kind_of_order_is_decided_in_this_method": true, "net_moment_μB_per_formula_unit": 0.0, "dimensions_of_bonding": 2, "is_polar": false, "nearest_neighbours_Å": {"Ga–O": 2.0, "Co–As": 2.28}, "neighbours": {"Co": "4 As at 2.28 Å and 4 Co at 2.56 Å [CoAs₄ tetrahedron, angles 105 to 112°]", "Ga": "4 O at 2.00 Å [GaO₄, all to one side, with angles of 79 and 129°]", "As": "4 Co at 2.28 Å", "O": "4 Ga at 2.00 Å"}, "shortest_distances_of_other_pairs_Å": {"Ga–Ga": 3.08}, "lowest_mixture_of_other_formulas": [{"formula": "Ga2O3", "space_group": "C2/m", "share_of_atoms": 0.417, "formation_energy_eV_per_atom": -2.087, "structure_is_from": "the Materials Project"}, {"formula": "CoAs2", "space_group": "P2_1/c", "share_of_atoms": 0.25, "formation_energy_eV_per_atom": -0.277, "structure_is_from": "the Materials Project"}, {"formula": "GaAs", "space_group": "F-43m", "share_of_atoms": 0.167, "formation_energy_eV_per_atom": -0.454, "structure_is_from": "the Materials Project"}, {"formula": "Co", "share_of_atoms": 0.167}], "energy_above_that_mixture_meV_per_atom": 436}, "structure": {"origin_choice": 2, "cell": {"a": 3.621, "c": 9.542}, "sites": [["Co", "2a", 0.75, 0.25, 0], ["Ga", "2c", 0.25, 0.25, 0.4103], ["As", "2c", 0.25, 0.25, 0.8544], ["O", "2b", 0.75, 0.25, 0.5]], "relaxed_in": "r²SCAN", "before_relaxation": {"source": "a calculated one from the Open Quantum Materials Database", "space_group": "P4/nmm", "origin_choice": 2, "cell": {"a": 3.642, "c": 8.638}, "sites": [["Co", "2a", 0.75, 0.25, 0], ["Ga", "2c", 0.25, 0.25, 0.395], ["As", "2c", 0.25, 0.25, 0.8166], ["O", "2b", 0.75, 0.25, 0.5]]}}, "notes_on_the_results": {"notes": ["DFT reaches this structure both by itself and after a learned potential has taken the relaxation's first steps. No distortion of lower symmetry was looked for, except any that an order of spins or orbitals brings, so the crystal may be unstable against one.", "Through its 4 As, Co shares edges with 4 Co, and corners with 4 Co (Co–As–Co 105°). Through its 4 O, Ga shares edges with 4 Ga, and corners with 4 Ga (Ga–O–Ga 129°).", "The strongest bonds, judged by their lengths, form layers, and the shortest contact between those is Ga–As at 3.60 Å.", "The formation energy is relative to ferromagnetic fcc Co (lower in r²SCAN than its usual form), α-Ga, black As (not its usual form) and O₂ molecules.", "DFT often gives a metal weak moments that the real one lacks, so this one's may not be real."]}, "run_times": {"relaxation_and_ground_state": ["The learned potential PET-OMat, first guess at the structure, which DFT may not use (8 atoms): 13 s on 4 vCPUs (AMD EPYC).", "r²SCAN single point, 15 runs (8 atoms): from 7 s (384 k-points, light settings) to 33 s (384 k-points, spin-polarised, light settings) on 4 vCPUs (AMD EPYC), summing to 3.7 min.", "r²SCAN single point, 12 runs (16 atoms, spin-polarised, light settings): from 9 s to 21 s (both of those: 256 k-points) on 16 vCPUs (AMD EPYC), summing to 2.9 min.", "r²SCAN relaxation, 4 runs (spin-polarised): from 17 s (16 atoms, 392 k-points, 3 steps) to 20 s (8 atoms, 726 k-points, 6 steps) on 16 vCPUs (AMD EPYC), summing to 73 s.", "r²SCAN relaxation, 2 runs (8 atoms, 128 k-points, spin-polarised, 8 steps): 22 to 28 s each on 4 vCPUs (AMD EPYC).", "r²SCAN single point with band energies (16 atoms, 392 k-points, bands at 124 k-points, spin-polarised): 30 s on 16 vCPUs (AMD EPYC).", "Together these used 93 vCPU-minutes."]}}